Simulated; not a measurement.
{"formula": "Ba2Au3InAl4", "space_group": "P-4m2", "property": "Mössbauer parameters", "of": {"nucleus": "197Au"}, "method": {"name": "r²SCAN", "program": "dft", "known_error": "Those of linear gold(I) were 11 to 38% too small, and those of square-planar gold(III) up to 1.9 mm/s off, most of all where the measured one is near zero."}, "notes": ["Spin–orbit coupling is left out, which can move the gradients at and beside Au and In. In our tests it moved some heavy elements' by next to nothing, and Bi's in Bi₂Se₃ by over half.", "Where the asymmetry is near 1, the signs and Vzz's axis say little.", "The line was fitted to shifts from −1.47 to +2.45 mm/s, so one outside that range may be further off."], "values": {"sites": {"Au1": {"isomer_shift_mm_per_s": null, "quadrupole_splitting_mm_per_s": -0.56, "Vzz_1e21_V_per_m2": -5.25, "asymmetry": 0, "Vzz_axis": "along c"}, "Au2": {"isomer_shift_mm_per_s": null, "quadrupole_splitting_mm_per_s": 0.15, "Vzz_1e21_V_per_m2": 1.23, "asymmetry": 0.91, "Vzz_axis": "at right angles to c"}}}, "structure": {"cell": {"a": 4.609, "c": 11.003}, "sites": [["Ba", "2g", 0, 0.5, 0.2539], ["Au", "1a", 0, 0, 0], ["Au", "2g", 0, 0.5, 0.6188], ["In", "1b", 0.5, 0.5, 0], ["Al", "1c", 0.5, 0.5, 0.5], ["Al", "1d", 0, 0, 0.5], ["Al", "2g", 0, 0.5, 0.8588]], "relaxed_in": "r²SCAN", "starting_structure": "a calculated one from the Alexandria database"}, "ground_state": {"method": "r²SCAN", "program": "dft", "energy_above_hull_meV_per_atom": 54, "magnetic_order": "none"}, "notes_on_the_results": {"notes": ["The parameters are for atoms at rest. Velocities are for the γ ray of 77.3 keV. The splitting has the sign of eQVzz, for the ground level's tabulated quadrupole moment Q of +547 mb (Stone, IAEA, INDC(NDS)-0833, 2021). A site's number counts its element's sites in the structure's order.", "At Au1 the isomer shift comes out as +3.72 mm/s.", "At Au2 the isomer shift comes out as +5.20 mm/s.", "By Löwdin's projections in the DFT code, Au1's d orbitals hold 9.62 electrons, and dxy + dx²−y² − (dxz + dyz)/2 − dz² is +0.01, with z along the axis of Vzz; Au2's d orbitals hold 9.56 electrons, and dxy + dx²−y² − (dxz + dyz)/2 − dz² is +0.01, with z along the axis of Vzz. These counts move charge from anions to cations, so they compare only between sites with like neighbours, and to about 0.03 electron. A positive imbalance makes Vzz more positive, but uneven p orbitals, which aren't counted, often outweigh it.", "The isomer shift is against a source in Pt, from the density at the nucleus by a straight line that is fitted to the measured shifts of 12 sites. It misses those by nearly a fifth of their range, so the shift isn't given as a value."]}, "run_times": {"this_property": ["r²SCAN single point with electric field gradients (10 atoms, 1,620 k-points): 95 s on 4 vCPUs (Intel Xeon).", "r²SCAN single point with electric field gradients on a coarser k-mesh as a check (10 atoms, 784 k-points): 81 s on 4 vCPUs (Intel Xeon).", "r²SCAN single point (10 atoms, 384 k-points): 42 s on 4 vCPUs (Intel Xeon).", "Together these used 15 vCPU-minutes."]}}